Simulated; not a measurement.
{"title": "Selective deposition: binding and first reactions of Ru(acac)₂(CO)₂ [bis(acetylacetonato)dicarbonylruthenium] on Cu₂O(100) with 5.6 bridging OH per nm² (a model of copper's native oxide)", "notation": "A star marks what is bound to the surface. acac is acetylacetonato and CO is carbonyl.", "series": [{"series": "Selective deposition: Ru(acac)₂(CO)₂ [bis(acetylacetonato)dicarbonylruthenium] on each surface", "what_changes": "the surface"}, {"series": "Selective deposition: each precursor on Cu₂O(100) with 5.6 bridging OH per nm² (a model of copper's native oxide)", "what_changes": "the precursor"}], "method": {"slab": "The slab was cut from the bulk crystal, with 4 planes of Cu, and an H on each outer O of both sides, so that every Cu is Cu(I) with two bonds. The whole slab was relaxed, and its lower half then held. Three anneals of 1.5 ps from 550 K in r²SCAN+rVV10 found no lower form. For this record DFT relaxed all but the 56 held atoms of the slab's 120 (Cu₆₄H₁₆O₄₀), in a periodic cell of 11.96 by 11.96 Å at 90° (1.43 nm²) that is 32.5 Å high.", "dft": "Plane-wave PAW DFT, with a cutoff of 540 eV (around which the plane waves fade out), the Γ point alone, Gaussian smearing of 0.01 eV and a dipole correction. Each gas is one molecule in a box, at the same cutoff. Structures were converged on r²SCAN+rVV10's own forces, to 0.03 eV/Å unless a doubt says otherwise, by our optimiser, in which a learned potential only chooses the next point. Each energy is then a single point with a search for lower electronic states, magnetic ones included. The values in HSE06-D3(BJ), optB88-vdW and rev-vdW-DF2 are such single points on r²SCAN+rVV10's structures, and not those methods' own minima or saddles. ωB97M-V was run only where r²SCAN+rVV10 gives the slab a gap of over 1.2 eV in all the states concerned.", "search_for_poses": "Poses of the whole molecule were proposed by the learned potential PET-MAD-S 1.6.0 and another learned potential, from 240 starts and by brief heating. DFT relaxed 7 of the lowest. The bound state is the lowest that stayed whole, of those and of the reactions' own starts, and a lower one may exist.", "search_for_reactions": "The sorts of reaction were chosen by rule, from the molecule's groups and the face's sites. Each was searched with the potential PET-MAD (PET-MAD-S 1.6, learned from r²SCAN without spin), with D3(BJ) added, from many docked starts at a few sites of each kind and from the lowest poses, by climbing from half-made bonds and by driving them. A second search with a learned potential proposed further paths. DFT followed the likeliest paths of the likeliest sorts, going by their tops and by how firmly their products are held. A product is its own path's, and a lower one may lie at another site. A saddle has a negative curvature in DFT, and was followed down on both sides. No barrier was searched for between the gas, the bound state and a path's own start. A lower path, or another reaction altogether, may exist.", "warnings": "The optimiser's points go through the program's interface for dynamics, which can warn of a trajectory's energy whenever the search jumps to an unrelated structure. A real change of electronic state at a given structure shows against its single point, and is then listed as a doubt.", "states": "All of these are r²SCAN+rVV10's, unless a key names another method. An atom's number is its place in the cell, and a bonded neighbour is any atom within about 1.3 times the sum of the covalent radii, which at a saddle can be a mere contact. Energies count from the surface before the step, with any arriving gas far away. An imaginary wavenumber is from DFT's curvature along a direction that the optimiser's model gave, so its size is a lower limit. A slab's gap and edges are those of the whole thin slab at its k-points, surface states and underside included, so they aren't the material's own. Where a molecule has no bound empty level, its LUMO is a state of its box. The dipole is the whole cell's, and is positive where its positive end is on top. Lists of vibrations hold the other atoms still, and so can give a smaller imaginary one. Positions are those of the molecule and the atoms that hold it, with the vacuum along +z."}, "known_errors": ["This method's transition states missed our check against measurements: r²SCAN+rVV10 put 18 of 19, mostly of small molecules on silicon and metals, lower against the gas than experiments do, and was off by 0.38 eV on average (76% of their mean size, or 3.7 decades in a rate at 250 °C), and rev-vdW-DF2 by 0.30 eV (59%). A second check judged r²SCAN+rVV10's mean errors by pass marks that we fixed beforehand. Its measurements are mostly of small molecules, and its desorptions mostly of weakly bound ones, near 200 K. The 55 free-energy barriers to desorption from metals were 22% off, mostly too high, which passes, but is no better than guessing one value for all (rev-vdW-DF2 was 30% off, mostly too low, and misses). Without Au and Ag r²SCAN+rVV10's error is 32%, which would miss. The 31 on bare oxides and graphite were 18% off, which passes (rev-vdW-DF2 was 29% off, and misses). The 20 prefactors of desorption were 1.5 decades off, mostly too high, which only just passes, but is no better than guessing one value for all. The 16 free-energy barriers to a first reaction on metals were 26% off, mostly too low, which misses (rev-vdW-DF2 was 26% off, mostly too low, and misses). The 14 free-energy barriers to a layer's decomposition on metals were 51% off, mostly too high, which misses, and is no better than guessing one value for all (rev-vdW-DF2 was 50% off, and misses). The worst was four times too high, in a perfect layer that left its fragments no free site, and 3 more layers gave no value. The 10 chances that a precursor reacts at a collision were 4.2 decades off, too high in 8, which misses, and is no better than guessing one value for all (rev-vdW-DF2 was 4.0 decades off, too high in 8, and misses). About half of those references are our estimates from the dose that saturates a face, whereas the calculation is for its best site. The 12 chances that H₂ or CH₄ reacts at a collision with a metal were 1.6 decades off, too high in 12, which passes (rev-vdW-DF2 was 1.0 decades off, too high in 10, and passes). The 43 full layers' densities were 27% off, which misses. On metals the outcome was right for 42 of 43 molecules that react on heating, and 18 of 27 that leave whole, which misses. Another 5 of its slowest cases hadn't ended. No rate was checked for a precursor of Mo, Ru or Hf, on a native oxide, or for any precursor on a layer.", "In r²SCAN+rVV10, 39 bound states moved by 0.02 eV on average (1% of the binding), and by 0.2 eV at most. The tops of 34 fastest reactions moved by 0.11 eV (11% of the barrier): four were lower by 0.1 to 0.5 eV, and three were higher, the worst by 0.8 and 1.2 eV. Once a slower reaction's top fell by 0.5 eV, which made it the fastest. Both searches share their potentials and their rules for sites, so they can miss the same path.", "Outside the rates, energies are electronic ones, extrapolated to no smearing, with no zero-point, thermal or entropy terms and no spin–orbit coupling. They hold for this slab and coverage, and the slab's size wasn't varied for this case.", "The face is one ideal slab, without steps, defects or impurities other than any that its description names, and it carries one such molecule in each cell.", "These are calculated steps on ideal slabs, and no forecast of whether or where a film grows, even where the methods agree. A rule that we built on such steps called 22 of 50 published cases of selective deposition rightly (44%), where always saying “no selectivity” gets 25."], "doubts": ["A real native oxide is disordered, can have Cu(II) at its top, and has the metal beneath it. This slab has none of those, and no Cu that lacks a bond.", "Some of these results are doubtful; see the notes after them."], "binding": {"value": {"quantity": "adsorption energy, which is negative where it binds. With its sign turned it's the barrier to desorption, if none lies in the way of adsorption", "eV": {"r²SCAN+rVV10": -1.13, "HSE06-D3(BJ)": -1.2, "optB88-vdW": -1.15, "rev-vdW-DF2": -0.86}, "agreement": "The slab's 4 methods with dispersion agree on the sign, and span 0.34 eV, or 30% of r²SCAN+rVV10's value."}, "relaxed_poses_above_the_lowest_in_r²SCAN+rVV10_eV": "0.00, 0.02, 0.02, 0.03, 0.23, 0.25, 0.26. These are the relaxations' own energies, before any search for a lower magnetic state.", "held_by": "3 hydrogen bonds between its O and the face's H", "shortest_distances_Å": {"its O to the face's H": 1.93}, "states": {"the surface alone": {"bonded_neighbours_Å": {"H113": "O97 0.97", "H117": "O101 0.97"}, "bader_charges_e": {"H113": 0.57, "H117": 0.57}, "gap_eV": {"r²SCAN+rVV10": 1.15, "HSE06-D3(BJ)": 2.39}, "band_edges_from_the_vacuum_eV": {"r²SCAN+rVV10": {"highest_filled": -4.16, "lowest_empty": -3.0}, "HSE06-D3(BJ)": {"highest_filled": -4.9, "lowest_empty": -2.51}}, "dipole_e_Å": 0.01}, "the free molecule": {"bonded_neighbours_Å": {"Ru121": "C152 1.86, C150 1.86, O138 2.05, O128 2.05, O142 2.06, O124 2.06", "O142": "C140 1.27, Ru121 2.06", "O153": "C152 1.15"}, "bader_charges_e": {"Ru121": 1.44, "O142": -1.18, "O153": -1.18}, "homo_lumo_gap_eV": {"r²SCAN+rVV10": 3.42, "HSE06-D3(BJ)": 4.34}}, "the bound molecule": {"bonded_neighbours_Å": {"H113": "O97 0.97", "H117": "O101 0.96", "Ru121": "C152 1.85, C150 1.86, O138 2.05, O128 2.06, O124 2.06, O142 2.07", "O142": "C140 1.28, Ru121 2.07", "O153": "C152 1.15"}, "bader_charges_e": {"H113": 0.61, "H117": 0.6, "Ru121": 1.45, "O142": -1.2, "O153": -1.21, "sum over the atoms from the gas": -0.03}, "gap_eV": {"r²SCAN+rVV10": 1.15, "HSE06-D3(BJ)": 2.39}, "dipole_e_Å": 0.3}}, "vibrations": {"method": "r²SCAN+rVV10, harmonic, with imaginary wavenumbers written as negative", "moving_atoms": "C12H17O6Ru", "zero_point_energy_less_the_reactants_eV": 0.03, "wavenumbers_per_cm": [3651, 3539, 3465, 3197, 3196, 3144, 3144, 3138, 3136, 3102, 3101, 3077, 3075, 3036, 3035, 2992, 2981, 2082, 2011, 1592, 1577, 1559, 1554, 1487, 1482, 1470, 1467, 1464, 1464, 1450, 1447, 1422, 1414, 1382, 1381, 1370, 1358, 1291, 1286, 1227, 1227, 1049, 1046, 1045, 1043, 1040, 1038, 1026, 1025, 969, 965, 949, 948, 913, 865, 841, 802, 800, 708, 701, 694, 676, 670, 667, 657, 644, 634, 593, 577, 565, 563, 554, 541, 519, 492, 464, 451, 435, 429, 312, 294, 272, 264, 258, 248, 222, 221, 201, 169, 169, 157, 136, 120, 110, 92, 91, 84, 78, 68, 66, 57, 53, 52, 45, 38, 29, 22, 16]}, "positions_Å": "O97 3.28 5.95 15.05; O101 -3.40 6.00 14.94; H113 2.64 6.04 15.78; H117 -2.76 5.94 15.67; Ru121 0.83 5.35 18.58; C122 4.67 5.59 20.58; C123 3.59 5.11 19.64; O124 2.48 5.72 19.76; C125 3.88 4.08 18.74; C126 3.04 3.57 17.74; C127 3.55 2.48 16.87; O128 1.85 3.96 17.46; H129 4.30 5.56 21.60; H130 4.89 6.63 20.35; H131 5.58 5.00 20.50; H132 4.86 3.65 18.80; H133 3.75 2.89 15.87; H134 4.47 2.04 17.23; H135 2.78 1.71 16.75; C136 -0.39 8.94 20.61; C137 0.28 8.06 19.59; O138 -0.02 6.83 19.72; C139 1.13 8.63 18.65; C140 1.83 7.98 17.62; C141 2.72 8.79 16.73; O142 1.75 6.73 17.35; H143 -0.05 8.66 21.61; H144 -0.17 10.00 20.44; H145 -1.46 8.78 20.58; H146 1.29 9.70 18.72; H147 2.88 9.79 17.11; H148 3.67 8.28 16.58; H149 2.23 8.88 15.75; C150 0.18 4.04 19.74; O151 -0.22 3.24 20.45; C152 -0.72 5.18 17.59; O153 -1.74 5.09 17.07"}, "reactions": [{"sort": "exchange of its acac with the face's O–H", "equation": "O–H* + Ru(acac)₂(CO)₂ → O–Ru(acac)(CO)₂* + Hacac", "outcome": "The path that DFT followed, whose products are given, has its saddle 0.11 eV higher in r²SCAN+rVV10. Another proposed top converged to a lower conformer of that saddle, at the same site or an equivalent one. It wasn't followed down, and is given as an approximate top.", "doubts": ["Some of these results are doubtful; see the notes after them."], "values": [{"quantity": "barrier, from the bound molecule to the approximate top", "eV": {"r²SCAN+rVV10": 1.2, "HSE06-D3(BJ)": 1.08, "optB88-vdW": 1.17, "rev-vdW-DF2": 1.23}, "agreement": "The slab's 4 methods with dispersion span 0.15 eV, or 12% of r²SCAN+rVV10's value."}, {"quantity": "energy of the approximate top, from the reactants apart", "eV": {"r²SCAN+rVV10": 0.06, "HSE06-D3(BJ)": -0.12, "optB88-vdW": 0.01, "rev-vdW-DF2": 0.37}, "agreement": "The slab's 4 methods with dispersion disagree on the sign, and span 0.49 eV, about a value near zero."}, {"quantity": "reaction energy with all the products on the surface, from the reactants apart", "eV": {"r²SCAN+rVV10": -0.91, "HSE06-D3(BJ)": -0.81, "optB88-vdW": -0.92, "rev-vdW-DF2": -0.53}, "agreement": "The slab's 4 methods with dispersion agree on the sign, and span 0.39 eV, or 43% of r²SCAN+rVV10's value."}, {"quantity": "reaction energy with the by-product in the gas, from the reactants apart", "eV": {"r²SCAN+rVV10": 0.5, "HSE06-D3(BJ)": 0.57, "optB88-vdW": 0.52, "rev-vdW-DF2": 0.66}, "agreement": "The slab's 4 methods with dispersion agree on the sign, and span 0.16 eV, or 32% of r²SCAN+rVV10's value."}, {"quantity": "desorption energy of the by-product, which includes the surface's relaxation afterwards, with no barrier searched for", "eV": {"r²SCAN+rVV10": 1.41, "HSE06-D3(BJ)": 1.37, "optB88-vdW": 1.43, "rev-vdW-DF2": 1.19}, "agreement": "The slab's 4 methods with dispersion agree on the sign, and span 0.24 eV, or 17% of r²SCAN+rVV10's value."}], "notes": ["Where two minima follow each other on the path, the saddle between them wasn't located. They can differ in conformation or in bonding.", "HSE06-D3(BJ)'s values are less sure, since the program warned of saddle 1, the surface after the step and the approximate top (dispersion reference change)."], "states": [{"state": "the approximate top", "lengths_Å": {"H113–O142": 2.82, "Ru121–O97": 2.53, "O97–H113": 0.97, "Ru121–O138": 2.08, "Ru121–O142": 2.73}, "bonded_neighbours_Å": {"O97": "H113 0.97, Cu89 1.87, Cu81 1.88", "H113": "O97 0.97", "Ru121": "C150 1.80, C152 1.84, O128 2.04, O138 2.08, O124 2.13", "O138": "C137 1.28, Ru121 2.08", "O142": "C140 1.26"}, "bader_charges_e": {"O97": -1.15, "H113": 0.57, "Ru121": 1.4, "O138": -1.18, "O142": -1.24}, "gap_eV": {"r²SCAN+rVV10": 1.1, "HSE06-D3(BJ)": 2.3}, "dipole_e_Å": 0.35}, {"state": "the path's end", "is": "a minimum", "energy_eV": -0.91, "lengths_Å": {"H118–O142": 1.0, "Ru121–O102": 2.04, "O102–H118": 3.54, "Ru121–O138": 2.08, "Ru121–O142": 4.2}, "bonded_neighbours_Å": {"O102": "Cu86 1.81, Cu94 1.81, Ru121 2.04", "H118": "O142 1.00", "Ru121": "C152 1.85, C150 1.86, O102 2.04, O128 2.06, O138 2.08, O124 2.10", "O138": "C137 1.28, Ru121 2.08", "O142": "H118 1.00, C140 1.31"}, "bader_charges_e": {"O102": -1.11, "H118": 0.65, "Ru121": 1.44, "O138": -1.19, "O142": -1.2}, "gap_eV": {"r²SCAN+rVV10": 0.91, "HSE06-D3(BJ)": 1.89}, "dipole_e_Å": 0.41}, {"state": "the surface after the step", "is": "a minimum", "lengths_Å": {"Ru121–O102": 2.01}, "bonded_neighbours_Å": {"O102": "Cu94 1.80, Cu86 1.82, Ru121 2.01", "Ru121": "C150 1.82, C152 1.85, O102 2.01, O128 2.09, O124 2.11"}, "bader_charges_e": {"O102": -1.05, "Ru121": 1.23}, "gap_eV": {"r²SCAN+rVV10": 0.85, "HSE06-D3(BJ)": 1.77}, "band_edges_from_the_vacuum_eV": {"r²SCAN+rVV10": {"highest_filled": -4.02, "lowest_empty": -3.17}, "HSE06-D3(BJ)": {"highest_filled": -4.6, "lowest_empty": -2.83}}, "dipole_e_Å": 0.1}], "vibrations_at_its_top": {"method": "r²SCAN+rVV10, harmonic, with imaginary wavenumbers written as negative", "moving_atoms": "C12H16O6Ru", "zero_point_energy_less_the_reactants_eV": 0.01, "wavenumbers_per_cm": [3636, 3252, 3191, 3171, 3140, 3136, 3131, 3122, 3101, 3092, 3079, 3079, 3028, 3025, 3011, 3003, 2078, 1998, 1609, 1596, 1550, 1526, 1496, 1489, 1484, 1473, 1463, 1460, 1458, 1449, 1439, 1421, 1384, 1376, 1374, 1358, 1289, 1262, 1217, 1215, 1052, 1049, 1042, 1041, 1038, 1035, 1029, 1029, 1010, 958, 946, 938, 929, 849, 835, 799, 771, 693, 676, 672, 660, 641, 640, 621, 589, 574, 567, 559, 547, 542, 508, 491, 446, 432, 419, 400, 297, 286, 272, 251, 245, 230, 223, 205, 187, 179, 169, 155, 148, 128, 124, 116, 105, 99, 90, 85, 81, 78, 68, 64, 53, 41, 30, 21, -63]}, "positions_Å": {"the approximate top": "Cu81 3.26 7.38 13.98; Cu89 3.26 4.65 13.87; O97 3.62 5.96 15.16; O102 -0.14 9.01 15.03; H113 4.58 5.92 15.28; H118 0.60 9.05 15.67; Ru121 3.27 5.90 17.66; C122 5.66 8.64 20.16; C123 5.31 7.49 19.25; O124 4.12 7.48 18.81; C125 6.32 6.58 18.92; C126 6.22 5.55 17.99; C127 7.44 4.76 17.61; O128 5.16 5.18 17.36; H129 6.33 8.32 20.95; H130 4.75 9.07 20.58; H131 6.18 9.41 19.58; H132 7.29 6.74 19.37; H133 7.71 5.01 16.58; H134 8.28 5.00 18.26; H135 7.21 3.70 17.67; C136 -0.46 8.09 18.17; C137 0.99 7.96 17.80; O138 1.37 6.74 17.72; C139 1.72 9.13 17.57; C140 3.04 9.23 17.06; C141 3.79 10.50 17.35; O142 3.62 8.31 16.43; H143 -0.76 9.13 18.32; H144 -1.07 7.68 17.36; H145 -0.67 7.51 19.07; H146 1.25 10.05 17.88; H147 4.25 10.38 18.34; H148 4.60 10.65 16.64; H149 3.14 11.37 17.40; C150 3.05 5.15 19.29; O151 2.92 4.64 20.31; C152 2.55 4.36 16.95; O153 2.16 3.32 16.64", "the surface after the step": "Cu81 2.99 7.38 13.91; Cu89 3.01 4.55 13.92; O97 2.97 5.97 15.10; O102 0.23 8.95 15.05; H113 3.78 5.98 15.63; Ru121 -0.94 9.81 16.43; C122 -3.49 6.48 17.67; C123 -3.07 7.88 17.30; O124 -2.02 8.00 16.59; C125 -3.90 8.93 17.73; C126 -3.64 10.30 17.66; C127 -4.72 11.28 18.01; O128 -2.53 10.83 17.32; H129 -3.94 6.47 18.66; H130 -2.64 5.81 17.63; H131 -4.23 6.12 16.94; H132 -4.83 8.64 18.21; H133 -5.01 11.79 17.09; H134 -5.60 10.79 18.44; H135 -4.33 12.03 18.70; C150 -0.11 9.42 18.00; O151 0.47 9.19 18.96; C152 -0.01 11.41 16.41; O153 0.50 12.43 16.55"}, "notes_on_the_results": {"doubts": ["Its saddle is DFT's version of a proposed path's top, and wasn't joined to the reactants and the product, so a higher one may lie on the way."]}}, {"sort": "scission of its Ru–acac bond", "equation": "Ru(acac)₂(CO)₂ → Ru(acac)(CO)₂* + acac*", "reacting_bonds": {"where_the_path's_search_began": "with the molecule's Ru brought to an OH bonded to two Cu, and its O to a Cu atom bonded to two O, across the bond between those", "bonds_to_form": ["Ru121–O97", "O142–Cu81"], "bonds_to_break": ["Ru121–O138", "Ru121–O142"], "bonds_free_to_break_or_stay": ["O97–Cu81"]}, "outcome": "Three saddles were found on the path.", "doubts": ["Some of these results are doubtful; see the notes after them."], "values": [{"quantity": "barrier, from the bound molecule to the highest saddle", "eV": {"r²SCAN+rVV10": 1.2, "HSE06-D3(BJ)": 1.23, "optB88-vdW": 1.15, "rev-vdW-DF2": 1.23}, "agreement": "The slab's 4 methods with dispersion span 0.08 eV, or 7% of r²SCAN+rVV10's value."}, {"quantity": "energy of the highest saddle, from the reactants apart", "eV": {"r²SCAN+rVV10": 0.07, "HSE06-D3(BJ)": 0.03, "optB88-vdW": 0.0, "rev-vdW-DF2": 0.38}, "agreement": "The slab's 4 methods with dispersion span 0.38 eV, about a value near zero."}, {"quantity": "reaction energy with all the products on the surface, from the reactants apart", "eV": {"r²SCAN+rVV10": -0.39, "HSE06-D3(BJ)": -0.04, "optB88-vdW": -0.29, "rev-vdW-DF2": 0.13}, "agreement": "The slab's 4 methods with dispersion disagree on the sign, and span 0.52 eV, or 133% of r²SCAN+rVV10's value."}], "notes": ["Where two minima follow each other on the path, the saddle between them wasn't located. They can differ in conformation or in bonding.", "HSE06-D3(BJ)'s values are less sure, since the program warned of saddle 1 (dispersion reference change)."], "states": [{"state": "saddle 1", "is": "a saddle", "energy_eV": 0.07, "lengths_Å": {"Ru121–O97": 2.75, "O142–Cu81": 3.07, "Ru121–O138": 2.1, "Ru121–O142": 2.69, "O97–Cu81": 1.86}, "angles_deg": {"O138–Ru121–O97": 106, "O142–Ru121–O97": 65, "Cu81–O97–Ru121": 111, "Ru121–O142–Cu81": 83, "O97–Cu81–O142": 67}, "imaginary_wavenumber_per_cm": 65, "bonded_neighbours_Å": {"Cu81": "O74 1.83, O97 1.86, Cu89 2.77", "O97": "H113 0.97, Cu81 1.86, Cu89 1.88", "Ru121": "C150 1.80, C152 1.85, O128 2.05, O124 2.10, O138 2.10", "O138": "C137 1.29, Ru121 2.10", "O142": "C140 1.26"}, "bader_charges_e": {"Cu81": 0.6, "O97": -1.16, "Ru121": 1.39, "O138": -1.19, "O142": -1.23, "sum over the atoms from the gas": -0.07}, "gap_eV": {"r²SCAN+rVV10": 0.83, "HSE06-D3(BJ)": 2.01}, "dipole_e_Å": 0.49}, {"state": "the path's end", "is": "a minimum", "energy_eV": -0.39, "lengths_Å": {"Ru121–O97": 2.11, "O142–Cu81": 2.17, "Ru121–O138": 3.28, "Ru121–O142": 3.38, "O97–Cu81": 1.97}, "bonded_neighbours_Å": {"Cu81": "O138 1.93, O97 1.97, O74 2.04, O142 2.17", "O97": "H113 0.98, Cu89 1.89, Cu81 1.97, Ru121 2.11", "Ru121": "C150 1.84, C152 1.85, O124 2.06, O128 2.08, O97 2.11", "O138": "C137 1.28, Cu81 1.93", "O142": "C140 1.26, Cu81 2.17"}, "bader_charges_e": {"Cu81": 0.91, "O97": -1.15, "Ru121": 1.18, "O138": -1.22, "O142": -1.23, "sum over the atoms from the gas": -0.48}, "gap_eV": {"r²SCAN+rVV10": 0.17, "HSE06-D3(BJ)": 1.23}, "dipole_e_Å": 0.3, "other_bonds_since_the_reactants": "Cu81–O138 formed"}], "notes_on_the_results": {"doubts": ["Another proposed path, which might be lower, came to nothing in DFT. A fragment took another site first."]}}, {"sort": "loss of its CO to the gas", "equation": "Ru(acac)₂(CO)₂ → Ru(acac)₂(CO)* + CO", "reacting_bonds": {"where_the_path's_search_began": "at an OH bonded to two Cu", "bonds_to_form": ["Ru121–O97"], "bonds_to_break": ["Ru121–C152"]}, "outcome": "One saddle was found on the path.", "values": [{"quantity": "barrier, from the bound molecule to the highest saddle", "eV": {"r²SCAN+rVV10": 1.57, "HSE06-D3(BJ)": 1.72, "optB88-vdW": 1.54, "rev-vdW-DF2": 1.65}, "agreement": "The slab's 4 methods with dispersion span 0.18 eV, or 11% of r²SCAN+rVV10's value."}, {"quantity": "energy of the highest saddle, from the reactants apart", "eV": {"r²SCAN+rVV10": 0.43, "HSE06-D3(BJ)": 0.52, "optB88-vdW": 0.38, "rev-vdW-DF2": 0.8}, "agreement": "The slab's 4 methods with dispersion agree on the sign, and span 0.42 eV, or 98% of r²SCAN+rVV10's value."}, {"quantity": "reaction energy with all the products on the surface, from the reactants apart", "eV": {"r²SCAN+rVV10": -0.04, "HSE06-D3(BJ)": -0.04, "optB88-vdW": -0.05, "rev-vdW-DF2": 0.38}, "agreement": "The slab's 4 methods with dispersion disagree on the sign, and span 0.43 eV, about a value near zero."}, {"quantity": "reaction energy with the by-product in the gas, from the reactants apart", "eV": {"r²SCAN+rVV10": 0.14, "HSE06-D3(BJ)": -0.18, "optB88-vdW": 0.08, "rev-vdW-DF2": 0.46}, "agreement": "The slab's 4 methods with dispersion disagree on the sign, and span 0.64 eV, or 457% of r²SCAN+rVV10's value."}, {"quantity": "desorption energy of the by-product, which includes the surface's relaxation afterwards, with no barrier searched for", "eV": {"r²SCAN+rVV10": 0.18, "HSE06-D3(BJ)": -0.14, "optB88-vdW": 0.12, "rev-vdW-DF2": 0.08}, "agreement": "The slab's 4 methods with dispersion disagree on the sign, and span 0.32 eV, or 178% of r²SCAN+rVV10's value."}], "notes": ["HSE06-D3(BJ)'s values are less sure, since the program warned of the saddle (dispersion reference change)."], "states": [{"state": "the saddle", "is": "a saddle", "energy_eV": 0.43, "lengths_Å": {"Ru121–O97": 2.77, "Ru121–C152": 2.66}, "angles_deg": {"C152–Ru121–O97": 64}, "imaginary_wavenumber_per_cm": 66, "bonded_neighbours_Å": {"O97": "H113 0.98, Cu81 1.84, Cu89 1.84", "Ru121": "C150 1.82, O124 1.99, O128 2.06, O138 2.06, O142 2.11", "C152": "O153 1.15, Cu94 2.10"}, "bader_charges_e": {"O97": -1.19, "Ru121": 1.36, "C152": 1.0}, "gap_eV": {"r²SCAN+rVV10": 1.17, "HSE06-D3(BJ)": 2.31}, "dipole_e_Å": 0.22, "other_bonds_since_the_reactants": "Cu94–C152 formed"}, {"state": "the path's end", "is": "a minimum", "energy_eV": -0.04, "lengths_Å": {"Ru121–O97": 2.18, "Ru121–C152": 3.54}, "bonded_neighbours_Å": {"O97": "H113 0.98, Cu81 1.87, Cu89 1.90, Ru121 2.18", "Ru121": "C150 1.81, O124 2.01, O128 2.03, O138 2.05, O142 2.12, O97 2.18", "C152": "O153 1.15, Cu88 2.21"}, "bader_charges_e": {"O97": -1.16, "Ru121": 1.4, "C152": 1.0}, "gap_eV": {"r²SCAN+rVV10": 1.16, "HSE06-D3(BJ)": 2.4}, "dipole_e_Å": 0.13, "other_bonds_since_the_reactants": "Cu88–C152 formed"}, {"state": "the surface after the step", "is": "a minimum", "lengths_Å": {"Ru121–O97": 2.13}, "bonded_neighbours_Å": {"O97": "H113 0.98, Cu89 1.87, Cu81 1.87, Ru121 2.13", "Ru121": "C150 1.82, O124 2.01, O128 2.03, O138 2.05, O142 2.10, O97 2.13"}, "bader_charges_e": {"O97": -1.16, "Ru121": 1.42}, "gap_eV": {"r²SCAN+rVV10": 1.15, "HSE06-D3(BJ)": 2.39}, "band_edges_from_the_vacuum_eV": {"r²SCAN+rVV10": {"highest_filled": -3.89, "lowest_empty": -2.74}, "HSE06-D3(BJ)": {"highest_filled": -4.65, "lowest_empty": -2.26}}, "dipole_e_Å": 0.22}]}], "rates": {"about": "Rates are by transition-state theory, from each named method's energies on r²SCAN+rVV10's structures, with a value for each temperature. The spread is the range of the methods' logarithms. rev-vdW-DF2 and optB88-vdW are close kin, so their agreement shows little. Gases are ideal, with their translation, rigid rotation, symmetry number and spin. Calculated vibrations are r²SCAN+rVV10's harmonic ones, of the whole molecule and of the surface's light atoms that it engages. A small imaginary one counts as real, and any under 50 cm⁻¹ is raised to that. Estimated vibrations come from a rule of ours, which turns a gas's rigid motions into soft vibrations and is fitted to calculated ones, so their prefactors are only typical ones. On 919 calculated states, most of them outside that fit, it misses the free energy's thermal part by 12% on average (about 13-fold in a rate at 280 °C), and by far more with bulky ligands, so it's shifted to match a like calculated state where there is one. Every site is taken to cover 0.2 nm², to match the calculated one, to ignore its neighbours and to trap each molecule that strikes it while it's empty. Desorption follows from that by detailed balance. “At once” marks a constant over kT/h, about 10¹³ s⁻¹, where this theory fails and no spread is given. A reaction's rate is how fast an unreacted site is converted for good, if that were its only reaction. A product can fall back until its by-product leaves, or until a further step uses it up, which is assumed to take a second. Only the time that a site spends unreacted is counted, so a rate can exceed that step's. The rate includes the wait for a molecule, so it can't exceed the collisions, and methods that all reach that limit may still differ on the barrier. Tunnelling, other conformers and a weakly bound molecule's free gliding are left out, so the spread isn't the whole error. These are single steps on an ideal face, and not rates of growth.", "celsius": [150, 250, 350, 450], "gas_pressure_Pa": 10, "log10_collisions_with_a_site_per_second": [4.1, 4.1, 4.0, 4.0], "the_whole_molecule": {"vibrations": "calculated", "entropy_of_adsorption_J_per_mol_K_at_250_C_and_1_bar": -217, "desorption": {"log10_prefactor_per_second_at_250_C": 19.2, "arrhenius_activation_energy_eV_at_250_C": {"r²SCAN+rVV10": 1.03, "rev-vdW-DF2": 0.76, "optB88-vdW": 1.05, "HSE06-D3(BJ)": 1.1}, "log10_rate_constant_per_second": {"r²SCAN+rVV10": [6.9, 9.2, 10.8, 12.0], "rev-vdW-DF2": [10.2, 11.9, 13.1, "at once"], "optB88-vdW": [6.6, 9.1, 10.7, 11.8], "HSE06-D3(BJ)": [6.1, 8.6, 10.3, 11.5], "spread": [4.1, 3.3, 2.8, null]}}, "log10_share_of_sites_taken_if_it_did_not_react": {"r²SCAN+rVV10": [-2.7, -5.2, -6.8, -7.9], "rev-vdW-DF2": [-6.1, -7.8, -9.0, -9.9], "optB88-vdW": [-2.5, -5.0, -6.6, -7.8], "HSE06-D3(BJ)": [-2.0, -4.5, -6.3, -7.5], "spread": [4.1, 3.3, 2.7, 2.4]}}, "reactions": [{"equation": "O–H* + Ru(acac)₂(CO)₂ → O–Ru(acac)(CO)₂* + Hacac", "note": "An approximate top stands in for its transition state, so its rate is rough.", "vibrations": "calculated", "over_its_transition_state_from_the_bound_molecule": {"log10_prefactor_per_second_at_250_C": 11.5, "arrhenius_activation_energy_eV_at_250_C": {"r²SCAN+rVV10": 1.18, "rev-vdW-DF2": 1.21, "optB88-vdW": 1.15, "HSE06-D3(BJ)": 1.06}, "log10_rate_constant_per_second": {"r²SCAN+rVV10": [-2.5, 0.2, 2.0, 3.3], "rev-vdW-DF2": [-2.9, -0.1, 1.7, 3.1], "optB88-vdW": [-2.2, 0.5, 2.2, 3.5], "HSE06-D3(BJ)": [-1.1, 1.3, 2.9, 4.1], "spread": [1.8, 1.4, 1.2, 1.0]}}, "log10_reverse_rate_constant_per_second": {"r²SCAN+rVV10": [1.2, 3.4, 4.9, 6.0], "rev-vdW-DF2": [2.0, 4.0, 5.4, 6.4], "optB88-vdW": [1.7, 3.8, 5.2, 6.2], "HSE06-D3(BJ)": [4.5, 6.1, 7.1, 7.9], "spread": [3.3, 2.7, 2.2, 1.9]}, "desorption_of_its_by_product": {"log10_prefactor_per_second_at_250_C": 18.6, "arrhenius_activation_energy_eV_at_250_C": {"r²SCAN+rVV10": 1.28, "rev-vdW-DF2": 1.06, "optB88-vdW": 1.3, "HSE06-D3(BJ)": 1.24}, "log10_rate_constant_per_second": {"r²SCAN+rVV10": [3.4, 6.3, 8.3, 9.7], "rev-vdW-DF2": [6.0, 8.4, 10.0, 11.2], "optB88-vdW": [3.1, 6.1, 8.1, 9.5], "HSE06-D3(BJ)": [3.8, 6.7, 8.6, 9.9], "spread": [2.9, 2.3, 1.9, 1.7]}}, "log10_chance_that_a_colliding_molecule_reacts_before_it_leaves": {"r²SCAN+rVV10": [-9.4, -9.1, -8.8, -8.6], "rev-vdW-DF2": [-13.1, -12.1, -11.3, -10.8], "optB88-vdW": [-8.8, -8.6, -8.4, -8.3], "HSE06-D3(BJ)": [-8.0, -7.5, -7.4, -7.4], "spread": [5.1, 4.6, 3.9, 3.4]}, "log10_rate_per_site_per_second_if_it_were_the_only_reaction": {"r²SCAN+rVV10": [-5.2, -5.0, -4.8, -4.6], "rev-vdW-DF2": [-8.9, -8.0, -7.3, -6.8], "optB88-vdW": [-4.7, -4.5, -4.4, -4.3], "HSE06-D3(BJ)": [-3.9, -3.4, -3.4, -3.4], "spread": [5.0, 4.6, 3.9, 3.4]}}, {"equation": "Ru(acac)₂(CO)₂ → Ru(acac)(CO)₂* + acac*", "note": "By r²SCAN+rVV10 at 150 °C its product mostly falls back, so its rate rests on the assumed further step, and would be higher if that is quicker.", "vibrations": "calculated and estimated", "over_its_transition_state_from_the_bound_molecule": {"log10_prefactor_per_second_at_250_C": 11.9, "log10_rate_constant_per_second": {"r²SCAN+rVV10": [-2.1, 0.6, 2.4, 3.7], "rev-vdW-DF2": [-2.5, 0.3, 2.1, 3.5], "optB88-vdW": [-1.6, 1.0, 2.8, 4.0], "HSE06-D3(BJ)": [-2.4, 0.3, 2.2, 3.5], "spread": [0.9, 0.7, 0.7, 0.5]}}, "log10_rate_per_site_per_second_if_it_were_the_only_reaction": {"r²SCAN+rVV10": [-12.0, -12.8, -13.4, -13.9], "rev-vdW-DF2": [-18.1, -17.8, -17.6, -17.5], "optB88-vdW": [-13.2, -13.9, -14.3, -14.6], "HSE06-D3(BJ)": [-16.1, -16.2, -16.3, -16.3], "spread": [6.1, 5.0, 4.2, 3.6]}}, {"equation": "Ru(acac)₂(CO)₂ → Ru(acac)₂(CO)* + CO", "vibrations": "calculated and estimated", "over_its_transition_state_from_the_bound_molecule": {"log10_prefactor_per_second_at_250_C": 11.7, "log10_rate_constant_per_second": {"r²SCAN+rVV10": [-6.6, -3.1, -0.8, 1.0], "rev-vdW-DF2": [-7.7, -4.0, -1.5, 0.4], "optB88-vdW": [-6.3, -2.9, -0.5, 1.2], "HSE06-D3(BJ)": [-8.4, -4.6, -2.0, -0.1], "spread": [2.1, 1.7, 1.5, 1.3]}}, "log10_rate_per_site_per_second_if_it_were_the_only_reaction": {"r²SCAN+rVV10": [-9.4, -8.3, -7.5, -7.0], "rev-vdW-DF2": [-13.7, -11.8, -10.5, -9.5], "optB88-vdW": [-8.8, -7.8, -7.1, -6.6], "HSE06-D3(BJ)": [-10.4, -9.1, -8.3, -7.6], "spread": [4.9, 4.0, 3.4, 2.9]}}]}, "notes_on_the_results": {"doubts": ["D3's coefficients for Ru switch near these structures, by a step of about 0.13 eV for each such atom, so HSE06-D3(BJ)'s values are less sure."]}, "run_times": ["placing of the adsorbate's starts, by geometry alone: 12 s on 4 vCPUs (Intel Xeon).", "relaxations with a learned potential, and not DFT, 2 runs (153 atoms): 5 to 65 s each on one shared H100.", "anneals by molecular dynamics, and relaxations with a learned potential, and not DFT, 4 runs (138 to 153 atoms): 26 to 56 s each on one shared H100.", "search for poses with the learned potential PET-MAD-S 1.6.0 and D3 (153 atoms): 3,027 s on 16 vCPUs (AMD EPYC).", "r²SCAN+rVV10 relaxation, with the learned potential PET-MAD choosing the steps, 18 runs (120 to 153 atoms): 53 to 901 s each on 16 vCPUs (AMD EPYC, Intel Xeon).", "r²SCAN+rVV10 single point, with a search for lower electronic states, 30 runs (120 to 153 atoms): 114 to 1,521 s each on 16 vCPUs (AMD EPYC, Intel Xeon).", "r²SCAN+rVV10 relaxation of a molecule in the DFT code, with the learned potential PET-MAD choosing the steps (33 atoms): 293 s on 16 vCPUs (AMD EPYC).", "r²SCAN+rVV10 single point of a molecule in the DFT code, with a search for lower electronic states (33 atoms): 55 s on 16 vCPUs (AMD EPYC).", "search for the step's paths with the learned potential PET-MAD and D3(BJ), 3 runs (153 atoms): 4,489 to 5,354 s each on 32 vCPUs (AMD EPYC, Intel Xeon).", "first guesses at the step's saddles with the learned potential PET-MAD and D3(BJ), 3 runs (153 atoms): 427 to 864 s each on 16 vCPUs (AMD EPYC).", "searches for saddles and their ends with a learned potential, and not DFT, 8 runs (153 atoms): 15 to 602 s each on one shared H100.", "turning groups about their bonds, with no energies, 2 runs: 3 s each on 4 vCPUs (AMD EPYC).", "checks of the proposed structures with the learned potential PET-MAD and D3(BJ), 2 runs (153 atoms): 351 to 677 s each on 8 vCPUs (AMD EPYC).", "r²SCAN+rVV10 search for saddles and their ends in the DFT code, with the learned potential PET-MAD choosing the steps, 3 runs (153 atoms): 2,732 to 2,959 s each on 32 vCPUs (AMD EPYC, Intel Xeon).", "r²SCAN+rVV10 search for saddles and their ends in the DFT code, with the learned potential PET-MAD choosing the steps, 2 runs (153 atoms): 1,825 to 4,308 s each on 16 vCPUs (AMD EPYC).", "r²SCAN+rVV10 relaxation of a molecule in the DFT code, with the learned potential PET-MAD choosing the steps, 2 runs (2 to 15 atoms): 30 to 58 s each on 8 vCPUs (Intel Xeon).", "r²SCAN+rVV10 single point of a molecule in the DFT code, with a search for lower electronic states, 2 runs (2 to 15 atoms): 39 to 71 s each on 8 vCPUs (Intel Xeon).", "rev-vdW-DF2 single point of a molecule in the DFT code, with a search for lower electronic states (33 atoms): 26 s on 16 vCPUs (AMD EPYC).", "optB88-vdW single point of a molecule in the DFT code, with a search for lower electronic states (33 atoms): 89 s on 16 vCPUs (Intel Xeon).", "HSE06-D3(BJ) single point of a molecule in the DFT code, with a search for lower electronic states (33 atoms): 57 s on 16 vCPUs (AMD EPYC).", "rev-vdW-DF2 single point of a molecule in the DFT code, with a search for lower electronic states, 2 runs (2 to 15 atoms): 46 to 56 s each on 8 vCPUs (Intel Xeon).", "optB88-vdW single point of a molecule in the DFT code, with a search for lower electronic states, 2 runs (2 to 15 atoms): 50 to 61 s each on 8 vCPUs (Intel Xeon).", "HSE06-D3(BJ) single point of a molecule in the DFT code, with a search for lower electronic states, 2 runs (2 to 15 atoms): 44 to 85 s each on 8 vCPUs (Intel Xeon).", "rev-vdW-DF2 single point, with a search for lower electronic states, 3 runs (120 to 153 atoms): 57 to 191 s each on 16 vCPUs (AMD EPYC, Intel Xeon).", "optB88-vdW single point, with a search for lower electronic states, 3 runs (120 to 153 atoms): 74 to 222 s each on 16 vCPUs (AMD EPYC, Intel Xeon).", "HSE06-D3(BJ) single point, with a search for lower electronic states (120 atoms): 23 s on one H200.", "rev-vdW-DF2 single points on 5 structures in the DFT code, with a search for lower electronic states, 2 runs (153 atoms): 1,265 to 2,221 s each on 16 vCPUs (Intel Xeon).", "optB88-vdW single points on 5 structures in the DFT code, with a search for lower electronic states, 2 runs (153 atoms): 528 to 1,544 s each on 16 vCPUs (AMD EPYC, Intel Xeon).", "HSE06-D3(BJ) single points on 5 structures in the DFT code, with a search for lower electronic states, 2 runs (153 atoms): 8,472 to 10,977 s each on 16 vCPUs (Intel Xeon).", "rev-vdW-DF2 single points on 4 structures in the DFT code, with a search for lower electronic states (153 atoms): 671 s on 16 vCPUs (Intel Xeon).", "optB88-vdW single points on 4 structures in the DFT code, with a search for lower electronic states (153 atoms): 997 s on 16 vCPUs (Intel Xeon).", "HSE06-D3(BJ) single points on 4 structures in the DFT code, with a search for lower electronic states (153 atoms): 3,008 s on 16 vCPUs (AMD EPYC).", "r²SCAN+rVV10 force constants by finite differences in the DFT code, 34 runs (33 to 153 atoms): 289 to 3,629 s each on 16 vCPUs (AMD EPYC, Intel Xeon).", "HSE06-D3(BJ) single point, with a search for lower electronic states, 2 runs (153 atoms): 1,492 to 3,953 s each on 16 vCPUs (Intel Xeon).", "r²SCAN+rVV10 force constants by finite differences in the DFT code (15 atoms): 1,042 s on 8 vCPUs (Intel Xeon)."]}